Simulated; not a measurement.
{"formula": "GaAs", "space_group": "F-43m", "property": "point defect", "of": {"defect": "Zn on Ga's site"}, "method": {"name": "r²SCAN supercell at one k-point, searched from several starting structures in PBEsol, corrected for its size, and set against HSE06's band edges, with the energies of the states that are stable or nearly so from a larger supercell of 128 atoms", "program": "VASP 6.6.1, with our DFT code for the band edges and the permittivity, and pydefect 0.10.1 for the correction", "known_error": "Twenty-four acceptors' levels were 0.26 eV from measured ones on average, and mostly too deep; formation energies were 0.5 eV off for Schottky and Frenkel pairs, nearly all in halides, and a like calculation of neutral oxygen vacancies was 0.8 eV off; those tests had no larger supercell, with which 21 acceptors' error fell from 0.22 to 0.16 eV."}, "notes": ["Charges from +1 to −1 were calculated, in a supercell of 54 atoms whose images lie 12.0 Å apart. There, at one mean-value k-point, away from Γ, VASP relaxed six defect structures with PBEsol, and then, with r²SCAN, the best at each charge that the defect held. A relaxation stops, often at its first step in the second functional, once it is predicted to gain under 4 meV more in the first or 8 meV in the second, and that gain is counted. One that runs out of steps may have up to 50 meV left. The size correction (after Kumagai and Oba) uses a static permittivity of 13.6.", "Only the nearest neighbours are listed, so longer bonds may be left out."], "structure": {"cell": {"a": 5.666}, "sites": [["Ga", "4a", 0, 0, 0], ["As", "4c", 0.25, 0.25, 0.25]], "relaxed_in": "r²SCAN", "starting_structure": "a measured one from the Crystallography Open Database"}, "values": {"host_band_gap_eV": 1.35, "stable_charges": [0, -1], "transition_levels": [{"charges": "0/-1", "above_valence_band_eV": 0.03, "below_conduction_band_eV": 1.32, "kind": "shallow acceptor"}], "formation_energy_with_fermi_level_at_valence_band_top_eV": {"0": 0.5, "-1": 0.53}, "formation_energy_with_fermi_level_in_mid_gap_eV": -0.15, "growth_for_these_energies": {"favours_the_defect": "most", "chemical_potentials_from_elements_at_0_K_eV": {"Zn": -0.22, "Ga": -0.68}, "in_equilibrium_with": ["solid Zn₃As₂ from the Materials Project", "solid ZnAs₂ from the Materials Project"]}}, "measured": ["Measured on GaAs (F-43m): defect level above the valence band 31.4 meV (for Zn, acceptor on Ga site, ground state).", "Measured on GaAs (zincblende, F-43m): defect level above the valence band 0.031 eV (for Zn, acceptor, Ga site).", "Measured on GaAs (zincblende, F-43m): defect level above the valence band 0.031 eV (for Zn, acceptor).", "Measured on GaAs (F-43m): defect level above the valence band 0.0307 eV (for Zn, acceptor on Ga site).", "Measured on GaAs (F-43m): defect level above the valence band 30.7 meV (for Zn, acceptor on Ga site).", "Measured on GaAs (F-43m): defect level above the valence band 0.0307 eV (for Zn, acceptor, Ga site)."], "ground_state": {"method": "r²SCAN", "program": "our DFT code", "energy_above_hull_meV_per_atom": 0, "magnetic_order": "none"}, "notes_on_the_results": {"notes": ["Aligned by the mean electrostatic potential, HSE06's valence-band top lies 0.16 eV below r²SCAN's, and its conduction-band bottom 0.25 eV above r²SCAN's, whose gap is 0.94 eV with the supercell's settings. Unless it is said below, a deep level stays put while those edges move, so its depth changes by that edge's shift.", "With r²SCAN, VASP also relaxed the states that are stable or nearly so in a larger supercell, of 128 atoms whose images lie 16.0 Å apart, and corrected them likewise. That changed their energies by 0.00 eV at −1. The results include those changes, while the structures and any other state's energy are the first cell's. Counting from the valence-band top, the first cell alone gave (0/−1) shallow, about 0.031 eV from the valence-band top by a hydrogen-like model.", "The level (0/−1) is shallow: no deeper state of its hole was found by a search that began in PBEsol, and a hydrogen-like model with a calculated band mass of 0.41 free-electron masses binds it by roughly 0.031 eV.", "At a charge of −1, it has 4 As at 2.41 Å, where Ga had 4 As at 2.45 Å.", "With the Fermi level less than 0.82 eV below the conduction-band bottom its energy is below zero, so it would form until it had pushed the Fermi level back.", "The remaining notes are on the crystal's structure and ground state.", "At its size, the gap in r²SCAN is typically 20 to 40% too narrow, by our tests, and can be under half the real one."]}, "run_times": {"this_property": ["Our DFT code, r²SCAN single point (2 atoms, 6×6×6 k-mesh): 3 s on 4 vCPUs (AMD EPYC).", "Our DFT code, HSE06 single point with band energies (2 atoms, 7×7×7 k-mesh, bands at 1 k-point): 8 s on 16 vCPUs (AMD EPYC).", "Our DFT code, r²SCAN single point with band energies (2 atoms, 7×7×7 k-mesh, bands at 4 k-points): 4 s on 4 vCPUs (AMD EPYC).", "Our DFT code, r²SCAN DFPT Γ-point phonons, permittivity and Born charges with their ground state (2 atoms, 8×8×8 k-mesh, 8×8×8 k-mesh for the density and further k-points of its own for the field's response): 16 s on 4 vCPUs (Intel Xeon).", "pydefect, finite-size charge corrections, 6 runs: 2 to 3 s each on 4 vCPUs, summing to 13 s.", "Its runs, timed or not, include those on the perfect crystal, and any on an element, but not those behind its hull of competing phases."]}}